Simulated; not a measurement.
{"formula": "AgCrSnCl6", "space_group": "P312", "property": "Mössbauer parameters", "of": {"nucleus": "119Sn"}, "method": {"name": "r²SCAN+rVV10", "program": "dft", "known_error": "In our tests its isomer shifts missed 27 measured ones by 0.12 mm/s on average, and its splittings were typically a quarter off, and too large for tin(II)."}, "notes": ["The parameters are for atoms at rest. Velocities are for the γ ray of 23.87 keV. They are calculated without the U, on the structure and in the magnetic order that r²SCAN+U+rVV10 gave. The splitting has the sign of eQVzz, for the excited level's tabulated quadrupole moment Q of −132 mb (Stone, IAEA, INDC(NDS)-0833, 2021).", "The hyperfine field rests on the calculated magnetic order, leaves out its orbital and dipolar parts, and isn't given as a value. At Sb in Pd₂MnSb it was 15% too large (Phys. Rev. C 13, OSTI 7362589).", "The isomer shift is against CaSnO₃ or SnO₂, from the density at the nucleus by a straight line that is fitted to the measured shifts of 27 sites. How well it ranks similar crystals hasn't been tested.", "Spin–orbit coupling is left out, which can move the gradients at and beside Sn. In our tests it moved some heavy elements' by next to nothing, and Bi's in Bi₂Se₃ by over half.", "The gradients are those of the magnetic state, whose order, uneven filling of the orbitals or slight distortion can give a site a gradient or an asymmetry that the structure's symmetry forbids.", "The remaining notes are on the crystal's structure and ground state.", "In our tests on five chlorides and bromides, the gap in r²SCAN with a U was up to 1.5 eV too narrow.", "r²SCAN+U+rVV10 can choose the wrong magnetic order, or give one to a crystal that really has none."], "values": {"sites": {"Sn": {"isomer_shift_mm_per_s": 4.27, "quadrupole_splitting_mm_per_s": 0.05, "Vzz_1e21_V_per_m2": -0.61, "asymmetry": 0.0, "Vzz_axis": "along c", "contact_hyperfine_field_T": null}}}, "structure": {"cell": {"a": 6.564, "c": 5.926}, "sites": [["Ag", "1a", 0, 0, 0], ["Cr", "1c", "1/3", "2/3", 0], ["Sn", "1f", "2/3", "1/3", 0.5], ["Cl", "6l", 0.0413, 0.3706, 0.2325]], "relaxed_in": "r²SCAN+U+rVV10 (U = 1 eV on Cr)", "starting_structure": "a calculated one from the Alexandria database"}, "ground_state": {"method": "r²SCAN+U+rVV10", "program": "dft", "energy_above_hull_meV_per_atom": 65, "magnetic_order": "antiferromagnetic"}, "notes_on_the_results": {"notes": ["At Sn the calculation gives a contact hyperfine field of zero.", "By Löwdin's projections, Sn's valence shell holds 1.93 s and 1.27 p electrons, of which the p orbital along the axis of Vzz holds 0.43 electrons, and the two across it 0.42 each on average. These counts move charge from anions to cations, so they compare only between sites with like neighbours, and to about 0.03 electron. In our tests an imbalance of under 0.2 electron followed the gradient poorly. In a few test crystals an s electron was worth about +3.6 mm/s of shift, and a p electron −0.4."]}, "run_times": {"this_property": ["r²SCAN+rVV10 single point, 2 runs (18 atoms, spin-polarised): 15 s (96 k-points) and 22 s (24 k-points) on 16 vCPUs.", "r²SCAN+rVV10 single point with electric field gradients (18 atoms, 96 k-points, spin-polarised): 1.7 min on 16 vCPUs (Intel Xeon).", "r²SCAN+rVV10 single point (18 atoms, 96 k-points, spin-polarised): 96 s on 16 vCPUs (Intel Xeon).", "Together these used 62 vCPU-minutes."]}}